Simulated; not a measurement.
{"formula": "RbAc2PaS6", "space_group": "R3", "property": "band gap", "method": {"name": "HSE06, without phonons or spin–orbit coupling, but for the values that name the coupling", "program": "dft", "known_error": "In our three tests on gaps that end in an empty f level, HSE06 without spin–orbit coupling lay 0 to 1.1 eV above the measured optical gap."}, "notes": ["HSE06's band edges were sought on its k-mesh, at points where the ground state's bands lie at or near their edges, and where its own levels pointed to a narrower gap. So a place that symmetry doesn't fix is usually taken from those bands, and is only rough.", "The change that spin–orbit coupling makes to the gap is from HSE06 made self-consistent with it.", "Coordinates of k are in the reciprocal axes of the conventional cell.", "The remaining notes are on the crystal's structure and ground state.", "Few compounds of Pa have been made, so a missing competing phase is likelier than usual."], "values": {"band_gap_eV": 3.31, "gap_type": "indirect", "valence_top_at": "zone-boundary point k = (0, 0, 1.5)", "conduction_bottom_at": "near k = (0.33, 0, 1.33)", "least_direct_gap_eV": 3.37, "least_direct_gap_at": "zone-boundary point k = (0, 0, 1.5)", "band_gap_with_spin_orbit_eV": 3.12, "gap_type_with_spin_orbit": "direct, or nearly so", "least_direct_gap_with_spin_orbit_eV": 3.12}, "structure": {"cell": {"a": 7.492, "c": 19.459}, "sites": [["Rb", "3a", 0, 0, 0], ["Ac", "3a", 0, 0, 0.2158], ["Ac", "3a", 0, 0, 0.7349], ["Pa", "3a", 0, 0, 0.5305], ["S", "9b", 0.041, 0.3481, 0.1269], ["S", "9b", 0.0914, 0.7119, 0.2861]], "relaxed_in": "r²SCAN+rVV10", "starting_structure": "a calculated one from the Alexandria database"}, "ground_state": {"method": "r²SCAN+rVV10", "program": "dft", "energy_above_hull_meV_per_atom": 84, "band_gap_eV": 2.24, "band_gap_with_spin_orbit_eV": 2.06, "magnetic_order": "none"}, "run_times": {"this_property": ["HSE06 single point with band energies, 2 runs (10 atoms): 1.9 min (16 k-points, bands at 4 k-points) and 2.8 min (3×3×3 k-mesh, bands at 3 k-points) on 16 vCPUs (Intel Xeon).", "HSE06+SOC single point with band energies (10 atoms, 16 k-points, bands at 4 k-points): 7.3 min on 32 vCPUs (Intel Xeon).", "Together these used 5.2 vCPU-hours."]}}